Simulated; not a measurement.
{"formula": "W3As4", "space_group": "C2/m", "property": "Bader charges", "method": {"name": "r²SCAN, with Bader's analysis of the density", "program": "our DFT code", "known_error": "In our tests on over 100 crystals, our DFT code's and VASP's mean charges of an element differed by 0.01 e in the median, and by about 0.3 e at most, in perchlorates, where our DFT code's match a calculation with all the electrons."}, "notes": ["Sites are numbered by element in the order of the structure's list, and are given only where an element's atoms differ by 0.05 e or more.", "A Bader charge is not an oxidation state: in a salt it's usually smaller, and in an alloy it also counts how the atoms share the space.", "Our own script averages the atoms' charges, and gives any maximum of the density on a bond between two like atoms of a non-metal or metalloid to those atoms.", "Electrons between the atoms, as in an electride, count as an atom's unless the density has a maximum there.", "The values leave out spin–orbit coupling.", "The remaining notes are on the crystal's structure and ground state.", "The magnetic orders were compared without spin–orbit coupling, which is strong on W, and can change which is lowest."], "caution": "The crystal's structure or ground state is in some doubt; see the notes after the results.", "structure": {"cell": {"a": 13.143, "b": 3.226, "c": 6.385, "beta": 115.11}, "sites": [["W", "2a", 0, 0, 0], ["W", "4i", 0.2568, 0, 0.3253], ["As", "4i", 0.0909, 0, 0.4422], ["As", "4i", 0.356, 0, 0.036]], "relaxed_in": "r²SCAN", "starting_structure": "a calculated one from the Open Quantum Materials Database"}, "values": {"mean_charges_e": {"W": 0.79, "As": -0.59}, "charges_of_unlike_sites_e": {"W1": 0.83, "W2": 0.76, "As1": -0.53, "As2": -0.65}, "mean_basin_volumes_Å3": {"W": 15.3, "As": 19.2}}, "ground_state": {"method": "r²SCAN", "program": "our DFT code", "energy_above_hull_meV_per_atom": 78, "magnetic_order": "antiferromagnetic"}, "notes_on_the_results": {"notes": ["The remaining notes are on the crystal's structure and ground state.", "Only some starts reach its moments, and DFT often gives such a metal moments that the real one lacks, so this one's may not be real."]}, "run_times": {"this_property": ["Our DFT code, r²SCAN single point with Bader charges (28 atoms, 240 k-points, spin-polarised): 7.4 min on 16 vCPUs (AMD EPYC)."]}}